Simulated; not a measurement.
{"material": "amorphous GaLaO₃ on monolayer WSe₂", "family": "amorphous insulators on monolayer channels", "design": {"channel": "WSe2", "host": "Ga", "guest": "La", "share": 0.5, "nitrogen": 0}, "what": "one periodic stack of amorphous GaLaO₃ and monolayer WSe₂, with two interfaces", "formula": "Ga25La25W12H8O79Se24", "method": "A stack is periodic, with one perfect trigonal prismatic sheet of 12 formula units between the two faces of a film of the insulator. The film was melted and quenched alone by the learned potential PET-MAD, with every mass set to 25 u, and four hydrogens on each face, which extra anions balance (two H₂O in an oxide). Restraints kept it within 21 Å, the anions apart, and each hydrogen on an anion near its face. That potential, with D3's dispersion, laid the sheet on the film and set the stack's height. Then r²SCAN+rVV10 relaxed its atoms for up to about eight steps at Γ, and r²SCAN at one other k-point lined up the sheet and the film's middle by the potentials at their atoms. The insulator's edges are medians over 6 cells of the glass alone, which PET-MAD quenched and r²SCAN relaxed. They are from PBE0 with 1/ε∞ of exact exchange, in one snapshot of PET-MAD's zero-point and 300 K vibrations. The sheet is cut from the 2H crystal, as r²SCAN+rVV10 relaxes that. Its edges are the free sheet's in HSE06, each moved as spin–orbit coupling moves r²SCAN's. The code is our DFT code, but for the crystal, the spin–orbit shifts and the glass's ε∞, which are VASP's.", "check_against_measurements": {"summary": "This method failed its check, against 20 barriers for holes by photoemission on MoS₂ and WS₂ of one or more layers. A change of insulator was 1.31 eV off (root mean square), where 0.5 was allowed and predicting no change gives 1.28. The values were 1.0 eV off, and the worst, one each of TiO₂ and ZnO, 2.5 eV. Three changes of channel on silica were 0.95 eV off, against 0.57. Six conduction edges by internal photoemission were from 0.4 eV too low to 1.4 eV too high. These figures are from before hydrogen was tethered to the anions in the melt. The channel's gap, which the barrier for electrons subtracts, is unchecked, as are the density, the permittivity and the bonds.", "properties": {}}, "caveats": ["The barriers rest on the dipoles of the film's faces, which the potential and the assumed amount of hydrogen set, and the standard errors leave that out. The potential feels no long-range field, and nothing keeps a film unpolarised. So a stack's barriers are for the film's middle, between faces whose own can differ by 2 eV. An insulator that is grown on a sheet may meet it quite differently, and its screening of the sheet's gap isn't included.", "A stack has a gap if r²SCAN gives it over 0.3 eV at its one k-point. The others are averaged in, and the mean is unsound if they are the majority.", "By our own rule, a cell is partly crystallised if its cations' strongest Bragg peak is over half a perfect crystal's. Glassy ones have 0.15 to 0.4 of it, and some lie between.", "The hybrid's gaps of these glasses can miss those of real films by about 2 eV either way. Silica's is 9.9 eV against a measured 8.9 (Afanas'ev and Stesmans, 2000).", "The quick quench leaves defects in some films, such as molecules of water, or silicon with under four anions."], "this_stack": {"electron_barrier_ev": 1.857, "hole_barrier_ev": 1.657, "r2scan_gap_at_one_k_point_ev": 2.126}, "mean_of_all_stacks": {"electron_barrier_ev": 1.962, "hole_barrier_ev": 1.552, "percent_with_a_gap": 100.0}, "partly_crystallised": false, "strongest_bragg_peak_of_the_cations": 0.23, "closest_pair_across_without_hydrogen": {"atoms": "Se–O", "angstrom": 2.83}, "hydrogens_on_no_anion": 0, "oxygens_with_two_or_more_hydrogens": 0, "quench_ps": 15.9, "structure_from_learned_potential": {"lattice_angstrom": [[11.424, 0.0, 0.0], [-5.712, 9.894, 0.0], [0.0, 0.0, 25.778]], "sites_fractional": [["W", 0.1715, 0.6651, 0.0536], ["Se", 0.8388, 0.3322, 0.9886], ["Se", 0.8374, 0.3305, 0.1185], ["W", 0.3346, 0.9944, 0.0534], ["Se", 0.0041, 0.6643, 0.9892], ["Se", 0.0051, 0.6642, 0.1184], ["W", 0.1711, 0.1638, 0.0544], ["Se", 0.8389, 0.8307, 0.9886], ["Se", 0.837, 0.8309, 0.1181], ["W", 0.3385, 0.4975, 0.0534], ["Se", 0.0058, 0.1647, 0.9895], ["Se", 0.0039, 0.164, 0.1184], ["W", 0.5049, 0.8313, 0.0523], ["Se", 0.171, 0.4981, 0.9898], ["Se", 0.172, 0.4978, 0.1179], ["W", 0.5036, 0.3313, 0.0538], ["Se", 0.169, 0.9963, 0.9896], ["Se", 0.1704, 0.9965, 0.1191], ["W", 0.6718, 0.6648, 0.0529], ["Se", 0.3376, 0.3296, 0.9894], ["Se", 0.3378, 0.3314, 0.1186], ["W", 0.8387, 0.9976, 0.053], ["Se", 0.505, 0.6639, 0.9878], ["Se", 0.5054, 0.665, 0.117], ["W", 0.6734, 0.1652, 0.0529], ["Se", 0.3368, 0.8303, 0.9882], ["Se", 0.3389, 0.8304, 0.1177], ["W", 0.8384, 0.4975, 0.0538], ["Se", 0.5029, 0.1628, 0.9902], ["Se", 0.5031, 0.1618, 0.1162], ["W", 0.0038, 0.8305, 0.054], ["Se", 0.6718, 0.497, 0.9893], ["Se", 0.6704, 0.4976, 0.1174], ["W", 0.0041, 0.3308, 0.0537], ["Se", 0.6725, 0.9985, 0.988], ["Se", 0.6727, 0.9989, 0.1162], ["O", 0.9909, 0.5677, 0.3005], ["Ga", 0.3494, 0.3907, 0.7701], ["La", 0.75, 0.0077, 0.3708], ["La", 0.0827, 0.4429, 0.621], ["O", 0.805, 0.2818, 0.3706], ["O", 0.0178, 0.573, 0.5596], ["O", 0.8584, 0.1249, 0.4486], ["Ga", 0.7029, 0.5043, 0.7869], ["O", 0.5972, 0.2533, 0.2312], ["O", 0.079, 0.869, 0.8552], ["O", 0.5475, 0.9186, 0.6013], ["Ga", 0.3019, 0.1636, 0.4635], ["La", 0.7986, 0.3531, 0.2835], ["O", 0.1728, 0.2135, 0.2538], ["Ga", 0.931, 0.7955, 0.8138], ["O", 0.6331, 0.3736, 0.3252], ["O", 0.8002, 0.9833, 0.6372], ["La", 0.2804, 0.239, 0.6145], ["O", 0.2782, 0.6762, 0.6235], ["O", 0.6835, 0.5383, 0.7173], ["O", 0.8377, 0.6849, 0.6031], ["La", 0.7566, 0.1511, 0.5282], ["O", 0.199, 0.2311, 0.7876], ["Ga", 0.4391, 0.4354, 0.3982], ["La", 0.8008, 0.7706, 0.6868], ["O", 0.1989, 0.9839, 0.4481], ["O", 0.54, 0.4197, 0.6161], ["La", 0.9938, 0.81, 0.4036], ["O", 0.5428, 0.1033, 0.4811], ["O", 0.2602, 0.8192, 0.3666], ["O", 0.4049, 0.7244, 0.5122], ["O", 0.3012, 0.334, 0.3498], ["Ga", 0.4648, 0.2394, 0.8377], ["Ga", 0.2722, 0.3916, 0.2787], ["Ga", 0.369, 0.908, 0.309], ["O", 0.6917, 0.8454, 0.2991], ["O", 0.4492, 0.2918, 0.4269], ["O", 0.7902, 0.4074, 0.7919], ["O", 0.3157, 0.4532, 0.5759], ["O", 0.6388, 0.8022, 0.7338], ["La", 0.1091, 0.11, 0.8661], ["Ga", 0.9172, 0.2943, 0.4229], ["La", 0.0525, 0.7636, 0.259], ["O", 0.9598, 0.5083, 0.6874], ["O", 0.5291, 0.8715, 0.2138], ["O", 0.89, 0.9348, 0.8076], ["La", 0.6824, 0.6381, 0.302], ["O", 0.9278, 0.7809, 0.3174], ["O", 0.9812, 0.1944, 0.5521], ["Ga", 0.063, 0.6812, 0.7173], ["O", 0.0672, 0.0194, 0.5844], ["La", 0.4263, 0.7436, 0.6979], ["O", 0.5752, 0.9363, 0.8388], ["O", 0.0007, 0.1316, 0.3495], ["La", 0.6644, 0.1133, 0.6615], ["O", 0.1843, 0.3411, 0.8799], ["La", 0.6909, 0.3906, 0.4186], ["O", 0.0013, 0.9835, 0.6978], ["O", 0.3487, 0.1819, 0.5332], ["O", 0.9127, 0.5818, 0.419], ["Ga", 0.6557, 0.9635, 0.2634], ["O", 0.9488, 0.7247, 0.7516], ["O", 0.4506, 0.4686, 0.2668], ["La", 0.6015, 0.7359, 0.4556], ["O", 0.6069, 0.6157, 0.5293], ["O", 0.3814, 0.537, 0.4321], ["Ga", 0.0129, 0.1945, 0.2817], ["O", 0.058, 0.4026, 0.7668], ["O", 0.5054, 0.3953, 0.8015], ["La", 0.9925, 0.1537, 0.7467], ["O", 0.7422, 0.9145, 0.5271], ["O", 0.8296, 0.133, 0.2665], ["Ga", 0.9657, 0.5533, 0.4873], ["O", 0.9413, 0.7896, 0.5024], ["Ga", 0.7851, 0.6609, 0.5335], ["O", 0.8139, 0.5994, 0.2348], ["La", 0.2868, 0.903, 0.833], ["O", 0.1762, 0.223, 0.4543], ["Ga", 0.897, 0.3893, 0.7438], ["O", 0.1002, 0.802, 0.6643], ["La", 0.4178, 0.2306, 0.2834], ["O", 0.7728, 0.5001, 0.5123], ["O", 0.9267, 0.1792, 0.8412], ["O", 0.5793, 0.7005, 0.6288], ["O", 0.8059, 0.2006, 0.7373], ["O", 0.6188, 0.5652, 0.3903], ["O", 0.15, 0.6351, 0.4602], ["O", 0.4735, 0.9602, 0.708], ["O", 0.6202, 0.288, 0.8778], ["O", 0.7545, 0.6531, 0.828], ["O", 0.3641, 0.5603, 0.7773], ["O", 0.0981, 0.3878, 0.4084], ["O", 0.5705, 0.2495, 0.6961], ["O", 0.6032, 0.1976, 0.5837], ["Ga", 0.3812, 0.7957, 0.5727], ["La", 0.0908, 0.819, 0.5759], ["Ga", 0.5001, 0.5464, 0.5875], ["O", 0.114, 0.3928, 0.2925], ["Ga", 0.1475, 0.9635, 0.6987], ["Ga", 0.141, 0.2563, 0.3879], ["La", 0.2286, 0.4942, 0.4928], ["O", 0.8294, 0.8733, 0.4195], ["O", 0.8871, 0.3633, 0.4817], ["O", 0.3071, 0.0891, 0.6668], ["Ga", 0.6695, 0.8595, 0.5908], ["O", 0.5494, 0.8787, 0.4155], ["Ga", 0.2018, 0.5541, 0.7923], ["O", 0.853, 0.2972, 0.6132], ["Ga", 0.5387, 0.3907, 0.6885], ["Ga", 0.418, 0.0848, 0.7242], ["O", 0.5557, 0.0078, 0.309], ["La", 0.1465, 0.582, 0.3547], ["Ga", 0.4571, 0.1067, 0.5418], ["O", 0.2824, 0.7384, 0.2729], ["O", 0.3746, 0.3758, 0.7], ["O", 0.3268, 0.9176, 0.5496], ["La", 0.6396, 0.7888, 0.819], ["La", 0.3628, 0.8783, 0.4505], ["O", 0.2136, 0.6944, 0.7496], ["La", 0.9734, 0.023, 0.4933], ["O", 0.2867, 0.9965, 0.2813], ["O", 0.4881, 0.1235, 0.7938], ["O", 0.2192, 0.649, 0.853], ["La", 0.7682, 0.4401, 0.603], ["Ga", 0.9726, 0.0988, 0.6129], ["O", 0.3156, 0.1175, 0.8715], ["O", 0.082, 0.2449, 0.6556], ["O", 0.2415, 0.9717, 0.7571], ["La", 0.7033, 0.1584, 0.8267], ["H", 0.5796, 0.1996, 0.2002], ["H", 0.5511, 0.8148, 0.1931], ["H", 0.7734, 0.5724, 0.2008], ["H", 0.3434, 0.7469, 0.245], ["H", 0.2024, 0.3865, 0.9127], ["H", 0.2103, 0.5976, 0.8838], ["H", 0.9979, 0.2688, 0.8521], ["H", 0.5976, 0.2796, 0.9142]]}, "structure_after_r2scan": {"lattice_angstrom": [[11.424, 0.0, 0.0], [-5.712, 9.894, 0.0], [0.0, 0.0, 25.778]], "sites_fractional": [["W", 0.164, 0.6539, 0.0508], ["Se", 0.8308, 0.3209, 0.9852], ["Se", 0.8299, 0.3189, 0.1153], ["W", 0.3283, 0.9843, 0.0505], ["Se", 0.9967, 0.6534, 0.986], ["Se", 0.9977, 0.6536, 0.1159], ["W", 0.164, 0.1538, 0.051], ["Se", 0.8305, 0.8196, 0.9851], ["Se", 0.8288, 0.8197, 0.1157], ["W", 0.3299, 0.4851, 0.0504], ["Se", 0.9965, 0.1521, 0.9862], ["Se", 0.9962, 0.1529, 0.1156], ["W", 0.4967, 0.8209, 0.0497], ["Se", 0.1632, 0.487, 0.9862], ["Se", 0.1633, 0.4856, 0.1153], ["W", 0.4954, 0.3185, 0.051], ["Se", 0.1614, 0.9853, 0.9863], ["Se", 0.163, 0.986, 0.1158], ["W", 0.6637, 0.6537, 0.0503], ["Se", 0.3308, 0.319, 0.9858], ["Se", 0.33, 0.3197, 0.1162], ["W", 0.8302, 0.9859, 0.0502], ["Se", 0.4965, 0.6527, 0.9853], ["Se", 0.4966, 0.6538, 0.1144], ["W", 0.6635, 0.154, 0.0495], ["Se", 0.3289, 0.8194, 0.985], ["Se", 0.3313, 0.8198, 0.1155], ["W", 0.8307, 0.4863, 0.0509], ["Se", 0.4935, 0.1509, 0.9858], ["Se", 0.4951, 0.1505, 0.1147], ["W", 0.9953, 0.8192, 0.0509], ["Se", 0.6633, 0.4859, 0.9865], ["Se", 0.6627, 0.4862, 0.1152], ["W", 0.9964, 0.3194, 0.0502], ["Se", 0.6642, 0.9872, 0.9846], ["Se", 0.6647, 0.9887, 0.1135], ["O", 0.0155, 0.5724, 0.3106], ["Ga", 0.3496, 0.4007, 0.7724], ["La", 0.753, 0.006, 0.3705], ["La", 0.083, 0.4474, 0.6204], ["O", 0.7981, 0.2733, 0.3724], ["O", 0.0441, 0.5858, 0.555], ["O", 0.859, 0.1258, 0.4486], ["Ga", 0.7013, 0.5101, 0.7869], ["O", 0.6201, 0.2614, 0.2288], ["O", 0.0801, 0.8693, 0.8573], ["O", 0.5388, 0.9138, 0.6066], ["Ga", 0.2981, 0.1612, 0.4637], ["La", 0.8166, 0.3615, 0.2879], ["O", 0.1765, 0.2094, 0.2499], ["Ga", 0.933, 0.7968, 0.8152], ["O", 0.6402, 0.3751, 0.327], ["O", 0.7967, 0.9885, 0.6377], ["La", 0.2761, 0.2429, 0.6128], ["O", 0.2771, 0.6786, 0.6271], ["O", 0.6801, 0.5424, 0.7175], ["O", 0.8376, 0.6836, 0.6065], ["La", 0.7621, 0.1631, 0.5292], ["O", 0.1994, 0.2439, 0.7924], ["Ga", 0.434, 0.4388, 0.3982], ["La", 0.801, 0.7754, 0.6872], ["O", 0.2029, 0.98, 0.4491], ["O", 0.5305, 0.4202, 0.6176], ["La", 0.9919, 0.8005, 0.4078], ["O", 0.5448, 0.1156, 0.4802], ["O", 0.2751, 0.8252, 0.3633], ["O", 0.3996, 0.726, 0.5133], ["O", 0.3014, 0.3364, 0.3484], ["Ga", 0.4619, 0.2465, 0.8404], ["Ga", 0.2783, 0.3848, 0.2758], ["Ga", 0.3862, 0.913, 0.3066], ["O", 0.7004, 0.8435, 0.2968], ["O", 0.4428, 0.2951, 0.4276], ["O", 0.7902, 0.4149, 0.7925], ["O", 0.3117, 0.4574, 0.5748], ["O", 0.6419, 0.8095, 0.7354], ["La", 0.1039, 0.104, 0.8666], ["Ga", 0.92, 0.295, 0.4218], ["La", 0.069, 0.7625, 0.2665], ["O", 0.9626, 0.5156, 0.6881], ["O", 0.5472, 0.8712, 0.2099], ["O", 0.8966, 0.9401, 0.8099], ["La", 0.6905, 0.634, 0.3041], ["O", 0.9323, 0.7759, 0.3206], ["O", 0.9823, 0.1973, 0.5533], ["Ga", 0.0652, 0.6898, 0.7173], ["O", 0.0647, 0.021, 0.5865], ["La", 0.4287, 0.753, 0.699], ["O", 0.5684, 0.9427, 0.8385], ["O", 0.0015, 0.132, 0.3466], ["La", 0.6624, 0.1139, 0.6626], ["O", 0.1642, 0.3212, 0.8984], ["La", 0.68, 0.3761, 0.4215], ["O", 1.0, 0.9912, 0.6988], ["O", 0.3451, 0.1814, 0.5335], ["O", 0.8838, 0.5767, 0.4272], ["Ga", 0.6712, 0.9655, 0.2608], ["O", 0.9476, 0.7273, 0.7524], ["O", 0.4578, 0.4639, 0.2646], ["La", 0.6003, 0.7359, 0.4567], ["O", 0.6069, 0.6147, 0.5302], ["O", 0.3729, 0.5436, 0.4285], ["Ga", 0.0194, 0.1952, 0.2786], ["O", 0.0582, 0.4119, 0.77], ["O", 0.504, 0.4035, 0.8044], ["La", 0.9957, 0.1635, 0.7479], ["O", 0.7349, 0.9197, 0.528], ["O", 0.8384, 0.1357, 0.2621], ["Ga", 0.9626, 0.5536, 0.4884], ["O", 0.9366, 0.7869, 0.5056], ["Ga", 0.783, 0.6534, 0.537], ["O", 0.8299, 0.5799, 0.24], ["La", 0.2913, 0.9091, 0.8315], ["O", 0.1684, 0.2135, 0.4529], ["Ga", 0.8987, 0.3979, 0.7448], ["O", 0.1036, 0.8125, 0.6652], ["La", 0.437, 0.2345, 0.2809], ["O", 0.774, 0.4905, 0.522], ["O", 0.9192, 0.1768, 0.8431], ["O", 0.5797, 0.7026, 0.6296], ["O", 0.8087, 0.2093, 0.7376], ["O", 0.6125, 0.5664, 0.3901], ["O", 0.1461, 0.6392, 0.4518], ["O", 0.4733, 0.9691, 0.7115], ["O", 0.6165, 0.2887, 0.8803], ["O", 0.7547, 0.6571, 0.8294], ["O", 0.3643, 0.5701, 0.7811], ["O", 0.0986, 0.3851, 0.4055], ["O", 0.5734, 0.26, 0.6962], ["O", 0.5995, 0.1941, 0.5856], ["Ga", 0.3761, 0.7951, 0.5746], ["La", 0.0924, 0.8236, 0.5763], ["Ga", 0.4961, 0.5498, 0.5878], ["O", 0.1232, 0.3942, 0.2877], ["Ga", 0.1481, 0.9736, 0.6992], ["Ga", 0.1404, 0.252, 0.3864], ["La", 0.2199, 0.5005, 0.492], ["O", 0.8281, 0.8716, 0.4208], ["O", 0.8989, 0.3677, 0.4815], ["O", 0.3086, 0.1015, 0.6682], ["Ga", 0.6652, 0.8627, 0.5919], ["O", 0.5508, 0.8789, 0.4151], ["Ga", 0.2022, 0.5663, 0.7931], ["O", 0.8514, 0.3013, 0.6137], ["Ga", 0.5305, 0.3951, 0.6903], ["Ga", 0.419, 0.096, 0.7251], ["O", 0.5715, 0.0117, 0.3058], ["La", 0.1909, 0.5879, 0.3533], ["Ga", 0.4568, 0.1094, 0.542], ["O", 0.3032, 0.7437, 0.2699], ["O", 0.369, 0.3837, 0.7024], ["O", 0.3276, 0.92, 0.5497], ["La", 0.6464, 0.8011, 0.8205], ["La", 0.3638, 0.8815, 0.4499], ["O", 0.2165, 0.7075, 0.7515], ["La", 0.9665, 0.0218, 0.4946], ["O", 0.3043, 0.0015, 0.2782], ["O", 0.4881, 0.1361, 0.7948], ["O", 0.2164, 0.6549, 0.8554], ["La", 0.7565, 0.437, 0.6115], ["Ga", 0.9705, 0.1014, 0.6148], ["O", 0.3141, 0.1212, 0.8739], ["O", 0.0803, 0.2496, 0.6567], ["O", 0.2409, 0.983, 0.7583], ["La", 0.7014, 0.1674, 0.826], ["H", 0.6045, 0.1868, 0.2069], ["H", 0.5594, 0.7969, 0.1996], ["H", 0.7837, 0.5452, 0.2074], ["H", 0.3641, 0.7556, 0.2414], ["H", 0.2401, 0.4115, 0.8952], ["H", 0.1763, 0.5975, 0.8851], ["H", 0.9873, 0.2639, 0.857], ["H", 0.6419, 0.3575, 0.9065]]}, "definitions": "The barrier for holes is the channel's valence edge less the insulator's, and that for electrons is the insulator's conduction edge less the channel's. By our own rule, the glass's valence edge passes over one filled level for every 20 anions, which in oxides usually puts it 0.2 to 0.7 eV under the highest, and with nitrogen can put it further. Its conduction edge passes over up to as many empty levels that are spread over fewer than ten atoms.", "run_times": ["r²SCAN and HSE06 on the channel in our DFT code, 2 runs (3 to 12 atoms): 24 to 45 s each on 16 vCPUs (AMD EPYC, Intel Xeon).", "melt, quench and vibrations of the glass with PET-MAD, 6 runs (105 atoms): 1,977 to 2,139 s each on 4 vCPUs (AMD EPYC).", "r²SCAN relaxation of the glass in our DFT code, 6 runs (105 atoms): 121 to 1,697 s each on 16 vCPUs (AMD EPYC).", "levels of the glass in our DFT code, once with HSE06 and twice with dielectric-dependent PBE0, 6 runs (105 atoms): 342 to 593 s each on 16 vCPUs (AMD EPYC, Intel Xeon).", "melt and quench of the film with PET-MAD, 16 runs (137 atoms): 2,317 to 4,117 s each on 4 vCPUs (AMD EPYC).", "relaxation of the sheet on the film with PET-MAD and D3, 16 runs (173 atoms): 213 to 679 s each on 4 vCPUs (AMD EPYC, Intel Xeon).", "r²SCAN+rVV10 relaxation of the stack in our DFT code, 16 runs (173 atoms): 102 to 231 s each on 16 vCPUs (AMD EPYC, Intel Xeon)."]}